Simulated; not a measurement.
{"formula": "Ga3Al2P3S3", "space_group": "Pmm2", "property": "point defect", "of": {"defect": "Si on Al's site"}, "method": {"name": "r²SCAN supercell at one k-point, searched from several starting structures in PBEsol, corrected for its size, and set against HSE06's band edges", "program": "VASP 6.6.1, with our DFT code for the band edges and the permittivity, and pydefect 0.10.1 for the correction"}, "notes": ["Charges from +1 to −1 were calculated, in a supercell of 66 atoms whose images lie 10.8 Å apart. There, at one mean-value k-point, away from Γ, VASP relaxed twelve defect structures with PBEsol, and then, with r²SCAN, the best at each charge that the defect held. A relaxation stops, often at its first step in the second functional, once it is predicted to gain under 4 meV more in the first or 8 meV in the second, and that gain is counted. One that runs out of steps may have up to 50 meV left. The size correction (after Kumagai and Oba) uses a static permittivity of 8.6 to 10.1 by axis.", "The remaining notes are on the crystal's structure and ground state.", "The gap in r²SCAN is typically 20 to 30% too narrow, by our tests."], "caution": "Some of these results are doubtful; see the notes after them.", "structure": {"cell": {"a": 3.784, "b": 11.364, "c": 5.423}, "sites": [["Ga", "1a", 0, 0, 0], ["Ga", "2h", 0.5, 0.1678, 0.492], ["Al", "2g", 0, 0.344, 0.9824], ["P", "1c", 0.5, 0, 0.7445], ["P", "2g", 0, 0.1737, 0.2393], ["S", "1b", 0, 0.5, 0.2175], ["S", "2h", 0.5, 0.3362, 0.7348]], "relaxed_in": "r²SCAN", "starting_structure": "a calculated one, made by putting other elements into a structure from the Materials Project or the Crystallography Open Database and relaxing it with the learned potential PET-OMat"}, "values": {"host_band_gap_eV": 2.67, "stable_charges": null, "transition_levels": [{"charges": "+1/0", "above_valence_band_eV": null, "below_conduction_band_eV": null}, {"charges": "0/-1", "above_valence_band_eV": null, "below_conduction_band_eV": null}], "formation_energy_with_fermi_level_at_valence_band_top_eV": {"+1": -0.8, "0": null, "-1": 3.61}, "formation_energy_with_fermi_level_in_mid_gap_eV": null, "growth_for_these_energies": {"favours_the_defect": "most", "chemical_potentials_from_elements_at_0_K_eV": {"Si": 0.0, "Al": -1.4}, "in_equilibrium_with": ["the phases into which the crystal would decompose, in its place", "elemental Si", "solid Al₂S₃ from the Materials Project", "solid SiS₂ from the Materials Project"]}, "unpaired_electrons": {"+1": 0, "0": 1, "-1": 0}}, "ground_state": {"method": "r²SCAN", "program": "our DFT code", "energy_above_hull_meV_per_atom": 37, "magnetic_order": "none"}, "notes_on_the_results": {"notes": ["Aligned by the mean electrostatic potential, HSE06's valence-band top lies 0.35 eV below r²SCAN's, and its conduction-band bottom 0.11 eV above r²SCAN's, whose gap is 2.21 eV with the supercell's settings. Unless it is said below, a deep level stays put while those edges move, so its depth changes by that edge's shift.", "The charges' crossing (+1/−1) lies 2.20 eV above the valence-band top.", "At a charge of +1, it has 3 S at 2.09 to 2.21 Å and 1 P at 2.28 Å, where Al had 3 S at 2.18 to 2.32 Å and 1 P at 2.39 Å. At a charge of −1, it has 2 S at 2.14 to 2.36 Å and 1 P at 2.41 Å, where Al had 3 S at 2.18 to 2.32 Å and 1 P at 2.39 Å (of which 1 S is now 3.85 Å away), and lies 1.5 Å off the site. At a charge of 0 the defect has the localised electron. 34% of its orbital is on one Si, with 35% in all on two S and 8% on one P nearby. The Si's 3 bonds to S, of 2.09 to 2.21 Å, lengthen by between 0.04 and 0.15 Å, and its bond to P, of 2.28 Å, lengthens by 0.08 Å.", "These energies put the crystal 37 meV per atom above its competing phases of other formulas, so it is taken as level with them, which narrows the chemical potentials' range or fixes them.", "The following capture's numbers are only for information, and aren't settled, since the energy of one of its two charges isn't. At a charge of 0 the defect can capture a hole from the valence-band top, which frees 1.96 eV. The atoms then move, by 3.1 amu^½ Å in mass-weighted distance, and give 0.80 eV to phonons, so the emission peaks at 1.16 eV. Of that relaxation, 0.07 eV is the correction for the cell's size, mostly for the ions' polarisation beyond it. The motion and its forces are only those within the cell. By the forces that set off that motion, the phonons' mean energy is 37 meV, and so the Huang–Rhys factor is 21. That makes the band 0.41 eV wide at half its height in the cold, and 0.52 eV at 300 K. The two states' parabolas cross 0.42 eV up, which is the classical barrier to capture without light. Any error in HSE06's gap passes into these energies.", "At a charge of 0 the electron is loosely trapped. In our tests such ones came out up to 1.1 eV deeper than in HSE06, so that charge's energy and levels aren't settled. That charge may be the lowest in mid-gap, so the energy there isn't settled.", "These numbers aren't settled, and are only for information. The charges that came out stable are +1, 0 and −1. With the Fermi level at the valence-band top, the formation energy came out at 1.16 eV at a charge of 0. A localised carrier's energy is from an orbital of the distorted cell without it, and moves with its band edge from r²SCAN to HSE06. Counted from the valence-band top, the runs put the level (+1/0) at 1.96 eV and the level (0/−1) at 2.45 eV. In mid-gap the formation energy came out at 0.54 eV.", "With the Fermi level less than 0.80 eV above the valence-band top its energy is below zero, so it would form until it had pushed the Fermi level back.", "Only the nearest neighbours are listed, so longer bonds may be left out. HSE06 often makes so wide a gap too narrow, by a few tenths of an eV or, in the widest, by over 2 eV, so levels may lie further from one edge or both than is given, and one just inside the true gap may be missed. The edges' error also passes into the formation energies of charged states, and of those with a shallow or localised carrier."], "on_the_method": {"known_error": "Twenty donors' levels were 0.15 eV from measured ones on average, but the seven deeper than 0.1 eV were 0.4 off and the worst 1.4; formation energies were 0.5 eV off for Schottky and Frenkel pairs, nearly all in halides, and a like calculation of neutral oxygen vacancies was 0.8 eV off."}}, "run_times": {"this_property": ["Our DFT code, r²SCAN single point (11 atoms, 40 k-points): 10 s on 4 vCPUs (Intel Xeon).", "Our DFT code, HSE06 single point with band energies (11 atoms, 36 k-points, bands at 4 k-points): 73 s on 16 vCPUs (Intel Xeon).", "Our DFT code, r²SCAN single point with band energies (11 atoms, 96 k-points, bands at 4 k-points): 18 s on 4 vCPUs (Intel Xeon).", "Our DFT code, r²SCAN DFPT Γ-point phonons, permittivity and Born charges with their ground state (11 atoms, 64 k-points, further k-points of its own for the field's response): 59 s on 16 vCPUs (Intel Xeon).", "pydefect, finite-size charge corrections, 15 runs: 2 to 3 s each on 4 vCPUs (AMD EPYC), summing to 33 s.", "Its runs, timed or not, include those on the perfect crystal, and any on an element, but not those behind its hull of competing phases."]}}